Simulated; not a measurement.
{"formula": "C10H11CdNO8", "space_group": "P-1", "property": "refractive index and optical absorption", "method": {"name": "r²SCAN+rVV10 by independent particles, moved to HSE06's gap, without excitons, local fields, phonons or spin–orbit coupling", "program": "dft", "known_error": "In our tests on 54 crystals with direct gaps over 1.2 eV, it missed the refractive index measured below the gap by 3% on average, while Abbe numbers were about a quarter too high, and absorption near the edge was often only half the measured."}, "notes": ["Local fields would lower the index and the absorption most for light polarised perpendicular to its chains.", "The onsets share the error of HSE06's gap. In our tests on 150 semiconductors to which it gave 1 to 4 eV, HSE06 missed the measured gap by 0.3 eV on average, and was up to about 1 eV too narrow in ionic ones.", "Coordinates of k are in the reciprocal axes of the conventional cell.", "The remaining notes are on the crystal's structure and ground state.", "The gap in r²SCAN+rVV10 is typically 20 to 30% too narrow, by our tests."], "structure": {"cell": {"a": 7.086, "b": 8.455, "c": 10.92, "alpha": 102.13, "beta": 96.01, "gamma": 114.18}, "sites": [["N", "2i", 0.1026, 0.425, 0.1721], ["H", "2i", 0.0338, 0.6665, 0.8922], ["H", "2i", -0.003, 0.6194, 0.1428], ["H", "2i", 0.0334, 0.0713, 0.8566], ["H", "2i", 0.0758, 0.2779, 0.619], ["H", "2i", 0.1891, 0.8612, 0.7831], ["H", "2i", 0.2319, 0.7063, 0.2581], ["H", "2i", 0.2458, 0.1592, 0.8076], ["H", "2i", 0.2556, 0.973, 0.1048], ["H", "2i", 0.3182, 0.1276, 0.2367], ["H", "2i", 0.3684, 0.6359, 0.3979], ["H", "2i", 0.371, 0.1025, 0.4513], ["Cd", "2i", 0.36, 0.3279, 0.0819], ["C", "2i", 0.0666, 0.7702, 0.6989], ["C", "2i", 0.0726, 0.8118, 0.5821], ["C", "2i", 0.0784, 0.3081, 0.5276], ["C", "2i", 0.092, 0.3907, 0.2932], ["C", "2i", 0.1446, 0.6082, 0.1653], ["C", "2i", 0.2346, 0.47, 0.5197], ["C", "2i", 0.2444, 0.9827, 0.5756], ["C", "2i", 0.2426, 0.5111, 0.403], ["C", "2i", 0.2805, 0.6701, 0.07], ["C", "2i", 0.3931, 0.6006, 0.6381], ["O", "2i", 0.1721, 0.1769, 0.8765], ["O", "2i", 0.2241, 0.0729, 0.1481], ["O", "2i", 0.2665, 0.9833, 0.457], ["O", "2i", 0.2863, 0.8013, 0.032], ["O", "2i", 0.3549, 0.1105, 0.6696], ["O", "2i", 0.383, 0.584, 0.032], ["O", "2i", 0.3904, 0.5483, 0.738], ["O", "2i", 0.481, 0.2446, 0.3679]], "relaxed_in": "r²SCAN+rVV10", "starting_structure": "a measured one from the Crystallography Open Database"}, "values": {"refractive_index_at_long_wavelengths": 1.75, "electronic_permittivity": 3.05, "refractive_index_at_589_nm": 1.79, "refractive_index_at_589_nm_by_polarisation": {"at 23° from a": 1.59, "at 42° from c": 1.87, "at 47° from b": 1.89}, "birefringence_at_long_wavelengths": 0.265, "birefringence_at_589_nm": 0.301, "abbe_number": 22, "onset_of_direct_absorption_at_1_per_μm_eV": 3.82, "onset_above_band_gap_eV": 0.05, "onset_of_direct_absorption_at_10_per_μm_eV": 4.06, "direct_absorption_at_589_nm_per_μm": 0, "efficiency_of_an_ideal_solar_cell_0.5_μm_thick_by_direct_absorption_percent": 0.2}, "ground_state": {"method": "r²SCAN+rVV10", "program": "dft", "energy_above_hull_meV_per_atom": 134, "magnetic_order": "none"}, "notes_on_the_results": {"notes": ["Every transition is moved up by 0.81 eV, which makes the least direct gap 3.78 eV, as in HSE06. That is also its band gap, to within 0.02 eV.", "The transition across r²SCAN+rVV10's least direct gap, at the zone-boundary point k = (0.5, 0, −0.5), is forbidden or nearly so: its Kane energy 2|p|²/m is under 0.01 eV. The first transition at that point whose mean Kane energy is 1 eV or more lies 1.38 eV higher.", "Some polarisation reaches 1 per μm at 3.80 eV, and each has done so by 4.49 eV. But they don't all reach it at once until 4.92 eV.", "Up to 11 eV, the mean ε₂, smoothed by 0.1 eV, has 5 peaks, of which the lowest in energy and the most prominent are 1.5 at 4.2 eV, 2.7 at 5.2 eV, 2.8 at 5.9 eV and 1.6 at 7.8 eV."]}, "run_times": {"this_property": ["HSE06 single point with band energies (62 atoms, 24 k-points, bands at 5 k-points): 49 s on 32 vCPUs (AMD EPYC).", "r²SCAN+rVV10 single point with independent-particle optics (62 atoms, 40 k-points, 267 bands, k·p interpolation between the k-points): 95 s on 16 vCPUs (AMD EPYC).", "r²SCAN+rVV10 single point with independent-particle optics (62 atoms, 40 k-points, 1 k-point for the optics, 85 empty bands): 41 s on 16 vCPUs (AMD EPYC).", "Together these used 62 vCPU-minutes."]}}